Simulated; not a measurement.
{"material": "amorphous Ta₀.₆Zn₀.₄O₁.₉ on InAs", "family": "amorphous insulators on silicon, germanium and other cubic channels", "design": {"channel": "InAs", "host": "Ta", "guest": "Zn", "share": 0.4, "nitrogen": 0}, "what": "one periodic stack of amorphous Ta₀.₆Zn₀.₄O₁.₉ and InAs(001), with two interfaces", "formula": "In48Ta34Zn23As40O120", "method": "A stack is periodic, with two abrupt interfaces on InAs(001), and has no native oxide, interlayer, hydrogen or fixed charge. Both of the channel's faces end in In. The insulator has just enough extra anions to take the electrons of the faces' cut bonds. The insulator was melted and quenched between the faces by the learned potential PET-MAD, with every mass set to 25 u, under restraints that keep the channel whole, its back bonds free of anions, the anions apart and the film unpolarised. Then r²SCAN relaxed it for up to about eight steps at one k-point, with the channel's inner planes held, and lined up the two sides by the potentials at their atoms. The insulator's edges are medians over 6 cells of the glass alone, which PET-MAD quenched and r²SCAN relaxed. They are from PBE0 with 1/ε∞ of exact exchange, in one snapshot of PET-MAD's zero-point and 300 K vibrations. The channel's edges are HSE06's at r²SCAN's lattice, with the valence edge raised as spin–orbit coupling raises r²SCAN's. The code is our DFT code, but for the channel's lattice and spin–orbit shift and the glass's ε∞, which are VASP's.", "check_against_measurements": {"summary": "This method failed its check, against internal photoemission from one group on 12 channels and photoemission from seven groups on silicon. Between channels, a change in the insulator's conduction edge over the channel's valence edge was 0.68 eV off (root mean square), where 0.5 was allowed and predicting no change gives 0.70. A change of insulator was 0.69 eV off for electrons, against 0.64, and 0.87 for holes, against 0.92. Without silica, both were about twice as far off as predicting no change. Against internal photoemission, the conduction edges of insulators other than silica lay 0.5 eV too low on silicon, on average, and 0.5 eV too high on germanium. Barriers for holes were 0.7 eV too high on average, and Al₂O₃'s and HfO₂'s on silicon 0.9 to 2.3 eV too high. Nine of the alloy channels weren't compared, SiGe among them. The channel's gap, which the barrier for electrons subtracts, is unchecked, as are the density, the permittivity and the bonds.", "properties": {}}, "caveats": ["The potential feels no long-range field, and it sets where the ions near the interface end up, and so the interface's dipole. Melting eight pairs again in r²SCAN moved their mean barriers by up to 0.7 eV, and the standard errors leave that out.", "A stack has a gap if r²SCAN gives it over 0.3 eV at its one k-point. The others are averaged in, and the mean is unsound if they are the majority.", "By our own rule, a cell is partly crystallised if its cations' strongest Bragg peak is over half a perfect crystal's. Glassy ones have 0.15 to 0.4 of it, and some lie between.", "The hybrid's gaps of these glasses can miss those of real films by about 2 eV either way. Silica's is 9.9 eV against a measured 8.9 (Afanas'ev and Stesmans, 2000)."], "this_stack": {"electron_barrier_ev": 2.333, "hole_barrier_ev": 3.14, "r2scan_gap_at_one_k_point_ev": 1.287}, "mean_of_all_stacks": {"electron_barrier_ev": 2.693, "hole_barrier_ev": 2.781, "percent_with_a_gap": 100.0}, "partly_crystallised": false, "strongest_bragg_peak_of_the_cations": 0.22, "mean_atom_of_the_channel_faces": {"bonds_to_insulator_anions": 2.5, "bonds_to_insulator_cations": 0.188, "bonds_along_the_face": 0.0, "share_with_under_four_bonds": 0.0}, "largest_force_left_ev_angstrom": 0.074, "quench_ps": 14.7, "structure_from_learned_potential": {"lattice_angstrom": [[12.219, 0.0, 0.0], [0.0, 12.219, 0.0], [0.0, 0.0, 33.957]], "sites_fractional": [["In", 0.9916, 0.9641, 0.4547], ["In", 0.2579, 0.2668, 0.4486], ["In", 0.0231, 0.5179, 0.4483], ["In", 0.2413, 0.7291, 0.4595], ["In", 0.5272, 0.0044, 0.442], ["In", 0.7458, 0.2473, 0.4365], ["In", 0.4994, 0.4847, 0.4521], ["In", 0.7805, 0.7471, 0.4658], ["As", 0.1267, 0.3781, 0.4023], ["As", 0.3735, 0.1234, 0.4074], ["As", 0.1339, 0.8672, 0.4075], ["As", 0.3805, 0.6294, 0.4099], ["As", 0.6209, 0.3829, 0.3997], ["As", 0.8866, 0.1144, 0.4038], ["As", 0.6432, 0.8567, 0.4078], ["As", 0.8777, 0.6338, 0.4058], ["In", 0.9999, 0.2482, 0.3593], ["In", 0.2465, 0.9985, 0.3611], ["In", 0.0023, 0.7546, 0.3605], ["In", 0.2569, 0.5062, 0.3604], ["In", 0.4963, 0.247, 0.3592], ["In", 0.7506, 0.9977, 0.3607], ["In", 0.5037, 0.7517, 0.3614], ["In", 0.7574, 0.5104, 0.3598], ["As", 0.125, 0.125, 0.3148], ["As", 0.375, 0.375, 0.3148], ["As", 0.125, 0.625, 0.3148], ["As", 0.375, 0.875, 0.3148], ["As", 0.625, 0.125, 0.3148], ["As", 0.875, 0.375, 0.3148], ["As", 0.625, 0.625, 0.3148], ["As", 0.875, 0.875, 0.3148], ["In", 0.0, 0.0, 0.2699], ["In", 0.25, 0.25, 0.2699], ["In", 0.0, 0.5, 0.2699], ["In", 0.25, 0.75, 0.2699], ["In", 0.5, 0.0, 0.2699], ["In", 0.75, 0.25, 0.2699], ["In", 0.5, 0.5, 0.2699], ["In", 0.75, 0.75, 0.2699], ["As", 0.125, 0.375, 0.2249], ["As", 0.375, 0.125, 0.2249], ["As", 0.125, 0.875, 0.2249], ["As", 0.375, 0.625, 0.2249], ["As", 0.625, 0.375, 0.2249], ["As", 0.875, 0.125, 0.2249], ["As", 0.625, 0.875, 0.2249], ["As", 0.875, 0.625, 0.2249], ["In", 0.0, 0.25, 0.1799], ["In", 0.25, 0.0, 0.1799], ["In", 0.0, 0.75, 0.1799], ["In", 0.25, 0.5, 0.1799], ["In", 0.5, 0.25, 0.1799], ["In", 0.75, 0.0, 0.1799], ["In", 0.5, 0.75, 0.1799], ["In", 0.75, 0.5, 0.1799], ["As", 0.125, 0.125, 0.1349], ["As", 0.375, 0.375, 0.1349], ["As", 0.125, 0.625, 0.1349], ["As", 0.375, 0.875, 0.1349], ["As", 0.625, 0.125, 0.1349], ["As", 0.875, 0.375, 0.1349], ["As", 0.625, 0.625, 0.1349], ["As", 0.875, 0.875, 0.1349], ["In", 0.9959, 0.0066, 0.0899], ["In", 0.2442, 0.2518, 0.0882], ["In", 0.9968, 0.5043, 0.089], ["In", 0.2452, 0.7556, 0.091], ["In", 0.4963, 0.0057, 0.0902], ["In", 0.7435, 0.2581, 0.0912], ["In", 0.4951, 0.5064, 0.0904], ["In", 0.7497, 0.7545, 0.0893], ["As", 0.1197, 0.38, 0.0423], ["As", 0.3763, 0.1308, 0.0436], ["As", 0.1269, 0.8846, 0.046], ["As", 0.3776, 0.6401, 0.0461], ["As", 0.626, 0.3903, 0.0461], ["As", 0.8728, 0.1419, 0.0466], ["As", 0.6299, 0.8908, 0.0451], ["As", 0.8852, 0.643, 0.0442], ["In", 0.9579, 0.2957, 0.0004], ["In", 0.2695, 0.9885, 0.9995], ["In", 0.0374, 0.7416, 0.9968], ["In", 0.257, 0.5104, 0.0038], ["In", 0.5027, 0.2649, 0.0031], ["In", 0.7387, 0.032, 0.0019], ["In", 0.5011, 0.7695, 0.0022], ["In", 0.7385, 0.5357, 0.0048], ["O", 0.077, 0.3549, 0.591], ["Zn", 0.0568, 0.0815, 0.8449], ["Zn", 0.0516, 0.8185, 0.7938], ["Ta", 0.0872, 0.3718, 0.7602], ["O", 0.4085, 0.7899, 0.6964], ["O", 0.3698, 0.0371, 0.8139], ["O", 0.6201, 0.4989, 0.4976], ["Zn", 0.3944, 0.0552, 0.7286], ["O", 0.0339, 0.1048, 0.7168], ["O", 0.0894, 0.5094, 0.7857], ["Zn", 0.6209, 0.4033, 0.7501], ["Zn", 0.9338, 0.0072, 0.7491], ["O", 0.9435, 0.8998, 0.6638], ["Ta", 0.7858, 0.454, 0.511], ["O", 0.4874, 0.2359, 0.5222], ["O", 0.676, 0.0962, 0.6531], ["O", 0.834, 0.7675, 0.5969], ["O", 0.7481, 0.5587, 0.94], ["O", 0.6175, 0.472, 0.6486], ["O", 0.5394, 0.1667, 0.6033], ["Ta", 0.5027, 0.3144, 0.8409], ["Ta", 0.6461, 0.6097, 0.6852], ["O", 0.4503, 0.8496, 0.7763], ["O", 0.8801, 0.44, 0.4688], ["O", 0.3162, 0.1801, 0.5821], ["O", 0.4471, 0.5734, 0.5838], ["O", 0.9355, 0.1793, 0.8587], ["O", 0.777, 0.2451, 0.6019], ["Ta", 0.005, 0.543, 0.8327], ["O", 0.5274, 0.0154, 0.704], ["Zn", 0.547, 0.8634, 0.698], ["O", 0.4862, 0.7852, 0.5535], ["Zn", 0.9994, 0.0485, 0.6635], ["Ta", 0.0787, 0.1268, 0.5254], ["O", 0.6667, 0.9273, 0.8158], ["Ta", 0.5874, 0.1378, 0.9222], ["O", 0.7442, 0.1431, 0.9082], ["Ta", 0.792, 0.841, 0.821], ["Zn", 0.1303, 0.5583, 0.9296], ["Ta", 0.1386, 0.6359, 0.6024], ["O", 0.2047, 0.0584, 0.9464], ["Ta", 0.5187, 0.1204, 0.6593], ["O", 0.6247, 0.1445, 0.9782], ["O", 0.203, 0.7935, 0.7875], ["Ta", 0.3489, 0.6483, 0.685], ["O", 0.7637, 0.2353, 0.81], ["Zn", 0.1549, 0.0248, 0.7386], ["O", 0.5219, 0.9881, 0.5051], ["O", 0.1323, 0.0569, 0.7965], ["O", 0.3743, 0.3809, 0.9871], ["O", 0.6345, 0.9568, 0.5887], ["O", 0.2008, 0.5298, 0.5688], ["O", 0.8823, 0.416, 0.6352], ["O", 0.6656, 0.2654, 0.7321], ["O", 0.33, 0.61, 0.5075], ["O", 0.9812, 0.6659, 0.7005], ["O", 0.9157, 0.9116, 0.7981], ["O", 0.272, 0.8392, 0.5054], ["Ta", 0.3867, 0.4036, 0.9306], ["O", 0.5164, 0.7619, 0.9276], ["Ta", 0.0559, 0.7917, 0.6896], ["O", 0.0371, 0.8819, 0.7349], ["Zn", 0.2249, 0.319, 0.6011], ["O", 0.003, 0.6262, 0.5642], ["O", 0.6411, 0.6134, 0.874], ["O", 0.4309, 0.0761, 0.9153], ["O", 0.2731, 0.3066, 0.9101], ["O", 0.6257, 0.661, 0.9845], ["O", 0.1798, 0.2948, 0.7944], ["O", 0.1381, 0.8476, 0.9578], ["O", 0.6889, 0.8154, 0.5125], ["Zn", 0.8378, 0.186, 0.5191], ["Ta", 0.6022, 0.6264, 0.9263], ["O", 0.0816, 0.8315, 0.8763], ["Zn", 0.2922, 0.1484, 0.9097], ["O", 0.135, 0.0633, 0.5729], ["O", 0.1755, 0.2174, 0.5001], ["O", 0.9813, 0.2, 0.6438], ["O", 0.7431, 0.3002, 0.4981], ["O", 0.9653, 0.2955, 0.7818], ["Zn", 0.7136, 0.3986, 0.6086], ["Ta", 0.9701, 0.729, 0.8873], ["Zn", 0.0346, 0.4686, 0.5491], ["O", 0.4969, 0.6316, 0.6587], ["O", 0.1231, 0.9882, 0.5031], ["Ta", 0.4546, 0.9112, 0.9176], ["O", 0.3755, 0.4863, 0.679], ["O", 0.176, 0.3408, 0.7145], ["O", 0.5971, 0.9789, 0.9263], ["O", 0.4608, 0.2373, 0.6851], ["O", 0.1472, 0.9922, 0.6493], ["Ta", 0.2506, 0.066, 0.6189], ["Ta", 0.3113, 0.7985, 0.7509], ["O", 0.8652, 0.4739, 0.8163], ["O", 0.5008, 0.2723, 0.9392], ["O", 0.2013, 0.7527, 0.7013], ["O", 0.3452, 0.4073, 0.4715], ["O", 0.9601, 0.7258, 0.9403], ["Zn", 0.3612, 0.6968, 0.5557], ["O", 0.822, 0.3602, 0.8829], ["O", 0.1334, 0.6121, 0.9827], ["Zn", 0.1558, 0.3127, 0.8725], ["Ta", 0.8647, 0.4579, 0.9227], ["Ta", 0.4454, 0.2656, 0.5721], ["Zn", 0.3198, 0.3227, 0.6823], ["O", 0.8601, 0.0072, 0.6027], ["O", 0.723, 0.5179, 0.5684], ["O", 0.0327, 0.8672, 0.5616], ["O", 0.4888, 0.8967, 0.861], ["O", 0.9777, 0.6935, 0.8207], ["O", 0.6535, 0.7581, 0.6942], ["O", 0.8406, 0.8149, 0.873], ["Ta", 0.2666, 0.4722, 0.5165], ["O", 0.3303, 0.3705, 0.55], ["O", 0.1213, 0.4438, 0.5009], ["O", 0.8886, 0.4017, 0.5501], ["O", 0.096, 0.6538, 0.4767], ["Ta", 0.1923, 0.8979, 0.5469], ["O", 0.8857, 0.5807, 0.8798], ["Ta", 0.4689, 0.4844, 0.6289], ["O", 0.7561, 0.7084, 0.8021], ["O", 0.445, 0.4147, 0.875], ["O", 0.5857, 0.3847, 0.8037], ["O", 0.2102, 0.7495, 0.5703], ["Ta", 0.9397, 0.8654, 0.6064], ["Zn", 0.9918, 0.7166, 0.5134], ["O", 0.0216, 0.022, 0.8977], ["O", 0.1989, 0.1594, 0.8598], ["O", 0.2812, 0.5132, 0.9359], ["Ta", 0.1545, 0.931, 0.9152], ["O", 0.7905, 0.063, 0.7473], ["O", 0.2883, 0.1519, 0.7476], ["Ta", 0.6939, 0.1587, 0.7685], ["Zn", 0.7532, 0.582, 0.8377], ["O", 0.8557, 0.0083, 0.9573], ["O", 0.6369, 0.1276, 0.4536], ["O", 0.2177, 0.2087, 0.6482], ["O", 0.011, 0.4536, 0.9314], ["O", 0.9778, 0.4307, 0.7157], ["O", 0.8303, 0.6184, 0.5085], ["Ta", 0.2627, 0.1542, 0.8028], ["O", 0.3003, 0.9495, 0.5809], ["O", 0.3817, 0.2553, 0.8171], ["O", 0.0339, 0.3879, 0.8521], ["Ta", 0.8877, 0.3081, 0.8326], ["O", 0.2829, 0.941, 0.7307], ["O", 0.2621, 0.6434, 0.6378], ["O", 0.9195, 0.8331, 0.4835], ["Ta", 0.8938, 0.1064, 0.9185], ["O", 0.8367, 0.3988, 0.9757], ["O", 0.5704, 0.1998, 0.868], ["O", 0.6169, 0.545, 0.732], ["O", 0.5612, 0.0897, 0.7839], ["O", 0.2997, 0.9054, 0.899], ["Ta", 0.9375, 0.292, 0.6033], ["O", 0.9607, 0.196, 0.5574], ["O", 0.3869, 0.0454, 0.6457], ["O", 0.796, 0.5816, 0.675], ["Ta", 0.7256, 0.0848, 0.5995], ["Ta", 0.5847, 0.8891, 0.5407], ["O", 0.7181, 0.1068, 0.5433], ["O", 0.3322, 0.6394, 0.7405], ["Zn", 0.6046, 0.1483, 0.5074], ["O", 0.3706, 0.3597, 0.6233], ["O", 0.5474, 0.3868, 0.5858], ["O", 0.0605, 0.5451, 0.6408], ["O", 0.9531, 0.1038, 0.4915], ["Ta", 0.5024, 0.9558, 0.8114], ["O", 0.058, 0.7655, 0.6302], ["Zn", 0.8315, 0.6347, 0.5676], ["O", 0.5065, 0.5161, 0.9366], ["O", 0.0887, 0.6063, 0.8764], ["Zn", 0.5689, 0.527, 0.5503], ["Ta", 0.9404, 0.5203, 0.6748], ["O", 0.4016, 0.8957, 0.9729], ["Zn", 0.0995, 0.2261, 0.6862], ["O", 0.9576, 0.2172, 0.9456]]}, "structure_after_r2scan": {"lattice_angstrom": [[12.219, 0.0, 0.0], [0.0, 12.219, 0.0], [0.0, 0.0, 33.957]], "sites_fractional": [["In", 0.9864, 0.9484, 0.4543], ["In", 0.2518, 0.255, 0.448], ["In", 0.0174, 0.5051, 0.4474], ["In", 0.2357, 0.7203, 0.4577], ["In", 0.5229, 0.9942, 0.4414], ["In", 0.7419, 0.2379, 0.4361], ["In", 0.4946, 0.4735, 0.4515], ["In", 0.7745, 0.7346, 0.4661], ["As", 0.1252, 0.3704, 0.4015], ["As", 0.3708, 0.1158, 0.4072], ["As", 0.1321, 0.8612, 0.4067], ["As", 0.3796, 0.6224, 0.4101], ["As", 0.6193, 0.3762, 0.3994], ["As", 0.886, 0.1077, 0.4042], ["As", 0.6424, 0.8489, 0.4076], ["As", 0.8747, 0.6264, 0.4061], ["In", 0.9954, 0.2438, 0.3591], ["In", 0.2434, 0.9951, 0.3606], ["In", 0.9981, 0.7497, 0.3605], ["In", 0.254, 0.5024, 0.3606], ["In", 0.4924, 0.2425, 0.3593], ["In", 0.7473, 0.9947, 0.3608], ["In", 0.5006, 0.7482, 0.3613], ["In", 0.7539, 0.506, 0.3597], ["As", 0.125, 0.125, 0.3148], ["As", 0.375, 0.375, 0.3148], ["As", 0.125, 0.625, 0.3148], ["As", 0.375, 0.875, 0.3148], ["As", 0.625, 0.125, 0.3148], ["As", 0.875, 0.375, 0.3148], ["As", 0.625, 0.625, 0.3148], ["As", 0.875, 0.875, 0.3148], ["In", 0.0, 0.0, 0.2699], ["In", 0.25, 0.25, 0.2699], ["In", 0.0, 0.5, 0.2699], ["In", 0.25, 0.75, 0.2699], ["In", 0.5, 0.0, 0.2699], ["In", 0.75, 0.25, 0.2699], ["In", 0.5, 0.5, 0.2699], ["In", 0.75, 0.75, 0.2699], ["As", 0.125, 0.375, 0.2249], ["As", 0.375, 0.125, 0.2249], ["As", 0.125, 0.875, 0.2249], ["As", 0.375, 0.625, 0.2249], ["As", 0.625, 0.375, 0.2249], ["As", 0.875, 0.125, 0.2249], ["As", 0.625, 0.875, 0.2249], ["As", 0.875, 0.625, 0.2249], ["In", 0.0, 0.25, 0.1799], ["In", 0.25, 0.0, 0.1799], ["In", 0.0, 0.75, 0.1799], ["In", 0.25, 0.5, 0.1799], ["In", 0.5, 0.25, 0.1799], ["In", 0.75, 0.0, 0.1799], ["In", 0.5, 0.75, 0.1799], ["In", 0.75, 0.5, 0.1799], ["As", 0.125, 0.125, 0.1349], ["As", 0.375, 0.375, 0.1349], ["As", 0.125, 0.625, 0.1349], ["As", 0.375, 0.875, 0.1349], ["As", 0.625, 0.125, 0.1349], ["As", 0.875, 0.375, 0.1349], ["As", 0.625, 0.625, 0.1349], ["As", 0.875, 0.875, 0.1349], ["In", 0.9985, 0.0038, 0.0894], ["In", 0.2474, 0.2477, 0.0882], ["In", 0.9987, 0.5007, 0.0887], ["In", 0.2455, 0.7546, 0.0906], ["In", 0.4996, 0.0018, 0.0898], ["In", 0.7481, 0.2533, 0.0905], ["In", 0.497, 0.5031, 0.0902], ["In", 0.7527, 0.7504, 0.0895], ["As", 0.1206, 0.3725, 0.0425], ["As", 0.3748, 0.1212, 0.043], ["As", 0.1229, 0.877, 0.0444], ["As", 0.3757, 0.6341, 0.046], ["As", 0.6257, 0.383, 0.0462], ["As", 0.8757, 0.1355, 0.0451], ["As", 0.6326, 0.8838, 0.0449], ["As", 0.882, 0.6348, 0.0435], ["In", 0.9629, 0.288, 0.9984], ["In", 0.271, 0.9742, 0.9988], ["In", 0.0321, 0.7295, 0.9956], ["In", 0.2543, 0.5044, 0.0037], ["In", 0.5041, 0.2545, 0.0039], ["In", 0.7435, 0.0204, 0.0003], ["In", 0.5054, 0.7577, 0.0033], ["In", 0.7373, 0.5238, 0.0035], ["O", 0.07, 0.3392, 0.5906], ["Zn", 0.0722, 0.074, 0.8462], ["Zn", 0.0339, 0.7872, 0.7894], ["Ta", 0.0894, 0.3561, 0.7601], ["O", 0.3983, 0.7722, 0.6972], ["O", 0.3747, 0.0241, 0.8107], ["O", 0.616, 0.4825, 0.4973], ["Zn", 0.3613, 0.021, 0.7127], ["O", 0.0238, 0.084, 0.7154], ["O", 0.0826, 0.494, 0.7856], ["Zn", 0.6097, 0.3893, 0.7546], ["Zn", 0.9137, 0.9699, 0.7424], ["O", 0.9361, 0.8811, 0.6633], ["Ta", 0.7804, 0.4384, 0.5102], ["O", 0.4811, 0.22, 0.5219], ["O", 0.6707, 0.084, 0.653], ["O", 0.8276, 0.7503, 0.5963], ["O", 0.7425, 0.5368, 0.9391], ["O", 0.6107, 0.4568, 0.6479], ["O", 0.527, 0.1471, 0.6033], ["Ta", 0.5075, 0.3087, 0.8403], ["Ta", 0.6363, 0.5889, 0.6862], ["O", 0.4322, 0.8217, 0.778], ["O", 0.8739, 0.4245, 0.4676], ["O", 0.3086, 0.1638, 0.5819], ["O", 0.442, 0.5582, 0.5829], ["O", 0.9384, 0.1576, 0.8583], ["O", 0.7701, 0.2286, 0.6003], ["Ta", 0.9975, 0.5224, 0.833], ["O", 0.5176, 0.9968, 0.7033], ["Zn", 0.539, 0.8444, 0.6981], ["O", 0.4791, 0.7749, 0.5535], ["Zn", 0.9902, 0.0319, 0.662], ["Ta", 0.0717, 0.1107, 0.5243], ["O", 0.6539, 0.8667, 0.8081], ["Ta", 0.5876, 0.124, 0.9229], ["O", 0.7441, 0.1217, 0.9076], ["Ta", 0.7808, 0.7856, 0.8155], ["Zn", 0.1239, 0.5413, 0.9288], ["Ta", 0.1315, 0.6172, 0.6009], ["O", 0.2071, 0.0368, 0.9452], ["Ta", 0.5142, 0.1057, 0.6595], ["O", 0.6283, 0.1355, 0.978], ["O", 0.1865, 0.7683, 0.7871], ["Ta", 0.3392, 0.6304, 0.6844], ["O", 0.7674, 0.2143, 0.8085], ["Zn", 0.1371, 0.0047, 0.742], ["O", 0.5189, 0.9743, 0.5045], ["O", 0.1406, 0.0516, 0.7967], ["O", 0.3744, 0.3725, 0.9889], ["O", 0.6283, 0.9401, 0.5899], ["O", 0.1973, 0.513, 0.5681], ["O", 0.8742, 0.3993, 0.6348], ["O", 0.6429, 0.2497, 0.7369], ["O", 0.3289, 0.5942, 0.5073], ["O", 0.9711, 0.6479, 0.7001], ["O", 0.8909, 0.8677, 0.7894], ["O", 0.2678, 0.8232, 0.5057], ["Ta", 0.3805, 0.3874, 0.9325], ["O", 0.5175, 0.7473, 0.9241], ["Ta", 0.0484, 0.7707, 0.6876], ["O", 0.0308, 0.8621, 0.733], ["Zn", 0.2176, 0.3029, 0.6004], ["O", 0.999, 0.6088, 0.5632], ["O", 0.6373, 0.5881, 0.8724], ["O", 0.4332, 0.0614, 0.9144], ["O", 0.2642, 0.2882, 0.9157], ["O", 0.6229, 0.6479, 0.9824], ["O", 0.1934, 0.2877, 0.7918], ["O", 0.1392, 0.8267, 0.9572], ["O", 0.6832, 0.799, 0.5134], ["Zn", 0.8304, 0.1664, 0.5188], ["Ta", 0.5995, 0.6084, 0.9243], ["O", 0.0717, 0.8109, 0.8779], ["Zn", 0.2931, 0.1317, 0.9093], ["O", 0.1285, 0.0487, 0.5721], ["O", 0.1658, 0.2025, 0.4985], ["O", 0.9739, 0.1839, 0.6429], ["O", 0.7378, 0.2835, 0.4986], ["O", 0.9729, 0.2744, 0.7821], ["Zn", 0.708, 0.3837, 0.6079], ["Ta", 0.9582, 0.7092, 0.8873], ["Zn", 0.0295, 0.4497, 0.5474], ["O", 0.4881, 0.6146, 0.6584], ["O", 0.1173, 0.9714, 0.5028], ["Ta", 0.457, 0.8955, 0.918], ["O", 0.3681, 0.4696, 0.6785], ["O", 0.1714, 0.3232, 0.713], ["O", 0.5975, 0.9647, 0.9294], ["O", 0.4579, 0.2256, 0.683], ["O", 0.137, 0.9747, 0.6472], ["Ta", 0.2417, 0.0508, 0.6183], ["Ta", 0.2977, 0.7746, 0.7517], ["O", 0.8617, 0.4472, 0.8169], ["O", 0.4968, 0.258, 0.9406], ["O", 0.1921, 0.7277, 0.6998], ["O", 0.3408, 0.3949, 0.47], ["O", 0.947, 0.712, 0.9403], ["Zn", 0.3558, 0.684, 0.5542], ["O", 0.8241, 0.3357, 0.883], ["O", 0.1246, 0.5968, 0.9818], ["Zn", 0.1583, 0.2991, 0.8744], ["Ta", 0.8634, 0.4378, 0.922], ["Ta", 0.4374, 0.2501, 0.5714], ["Zn", 0.3134, 0.3067, 0.6815], ["O", 0.8541, 0.9908, 0.6027], ["O", 0.7174, 0.5027, 0.5677], ["O", 0.0274, 0.8517, 0.5613], ["O", 0.4932, 0.8897, 0.861], ["O", 0.9604, 0.6719, 0.8206], ["O", 0.6441, 0.7377, 0.6946], ["O", 0.8265, 0.7836, 0.8693], ["Ta", 0.2624, 0.4581, 0.5153], ["O", 0.3241, 0.3532, 0.5483], ["O", 0.1166, 0.431, 0.4997], ["O", 0.8824, 0.3872, 0.5495], ["O", 0.0928, 0.642, 0.4753], ["Ta", 0.187, 0.8824, 0.5468], ["O", 0.8861, 0.5555, 0.8814], ["Ta", 0.4615, 0.4695, 0.6279], ["O", 0.7444, 0.6527, 0.7963], ["O", 0.4267, 0.3896, 0.8742], ["O", 0.6067, 0.4003, 0.8117], ["O", 0.2036, 0.7336, 0.5702], ["Ta", 0.9332, 0.8485, 0.6056], ["Zn", 0.9866, 0.7, 0.512], ["O", 0.0306, 0.0089, 0.8975], ["O", 0.215, 0.1543, 0.8571], ["O", 0.2761, 0.4991, 0.9365], ["Ta", 0.1561, 0.9082, 0.9142], ["O", 0.785, 0.0495, 0.7403], ["O", 0.2874, 0.1309, 0.7434], ["Ta", 0.6945, 0.1384, 0.7678], ["Zn", 0.7129, 0.5257, 0.8284], ["O", 0.8607, 0.989, 0.956], ["O", 0.6322, 0.118, 0.4527], ["O", 0.209, 0.1915, 0.6478], ["O", 0.01, 0.4291, 0.9322], ["O", 0.9753, 0.4126, 0.7154], ["O", 0.8274, 0.6029, 0.5078], ["Ta", 0.2758, 0.144, 0.7982], ["O", 0.2948, 0.9341, 0.5813], ["O", 0.4063, 0.2439, 0.8076], ["O", 0.0355, 0.3685, 0.8517], ["Ta", 0.8904, 0.2865, 0.8324], ["O", 0.2617, 0.9152, 0.7311], ["O", 0.2555, 0.6245, 0.6366], ["O", 0.9142, 0.819, 0.4835], ["Ta", 0.896, 0.0885, 0.9173], ["O", 0.8357, 0.3865, 0.9765], ["O", 0.5713, 0.1995, 0.8699], ["O", 0.5977, 0.5258, 0.7323], ["O", 0.5788, 0.0605, 0.7899], ["O", 0.3022, 0.8837, 0.8985], ["Ta", 0.9304, 0.2761, 0.6025], ["O", 0.9539, 0.1804, 0.5566], ["O", 0.3733, 0.0305, 0.6496], ["O", 0.7868, 0.5573, 0.6787], ["Ta", 0.7195, 0.0677, 0.5993], ["Ta", 0.5798, 0.876, 0.5406], ["O", 0.7105, 0.0863, 0.543], ["O", 0.3205, 0.6177, 0.74], ["Zn", 0.6007, 0.1367, 0.5066], ["O", 0.3621, 0.3455, 0.622], ["O", 0.5406, 0.3697, 0.5857], ["O", 0.0507, 0.5305, 0.6401], ["O", 0.9448, 0.0835, 0.4916], ["Ta", 0.5004, 0.9301, 0.8097], ["O", 0.0506, 0.748, 0.6292], ["Zn", 0.827, 0.6186, 0.5663], ["O", 0.501, 0.4999, 0.9342], ["O", 0.0823, 0.5899, 0.8756], ["Zn", 0.5642, 0.5123, 0.5497], ["Ta", 0.9329, 0.501, 0.675], ["O", 0.4037, 0.8804, 0.973], ["Zn", 0.0918, 0.2065, 0.6867], ["O", 0.9538, 0.2003, 0.9451]]}, "definitions": "The barrier for holes is the channel's valence edge less the insulator's, and that for electrons is the insulator's conduction edge less the channel's. By our own rule, the glass's valence edge passes over one filled level for every 20 anions, which in oxides usually puts it 0.2 to 0.7 eV under the highest, and with nitrogen can put it further. Its conduction edge passes over up to as many empty levels that are spread over fewer than ten atoms.", "run_times": ["r²SCAN and HSE06 on the channel's crystal in our DFT code (8 atoms): 52 s on 16 vCPUs (AMD EPYC).", "melt, quench and vibrations of the glass with PET-MAD, 6 runs (107 atoms): 2,468 to 2,674 s each on 4 vCPUs (AMD EPYC).", "r²SCAN relaxation of the glass in our DFT code, 6 runs (107 atoms): 416 to 2,277 s each on 16 vCPUs (AMD EPYC, Intel Xeon).", "levels of the glass in our DFT code, once with HSE06 and twice with dielectric-dependent PBE0, 6 runs (107 atoms): 409 to 850 s each on 16 vCPUs (Intel Xeon).", "melt and quench of the insulator on the channel with PET-MAD, 10 runs (265 atoms): 716 to 1,541 s each on 16 vCPUs (AMD EPYC, Intel Xeon).", "r²SCAN relaxation of the stack in our DFT code, 10 runs (265 atoms): 433 to 1,535 s each on 16 vCPUs (AMD EPYC, Intel Xeon)."]}